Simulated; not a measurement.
{"formula": "V3Si", "space_group": "I-42m", "property": "altermagnetism and spin splitting", "method": {"name": "r²SCAN", "program": "dft", "known_error": "Its classing of a given order agreed with a second analysis for all 137 antiferromagnets in our tests, so it is as sure as the calculated order and structure."}, "caution": "Some of these results are doubtful; see the notes after them.", "structure": {"cell": {"a": 9.358, "c": 4.827}, "sites": [["V", "8f", 0.3508, 0, 0], ["V", "8i", 0.0832, 0.0832, 0.2297], ["V", "8i", 0.2159, 0.2159, 0.7697], ["Si", "8g", 0.288, 0, 0.5]], "relaxed_in": "r²SCAN", "starting_structure": "a calculated one from the Alexandria database"}, "values": {"is_altermagnet": false, "largest_spin_moment_within_a_sphere_μB": 0.19, "best_other_order_less_best_altermagnet_meV_per_magnetic_atom": -0.4}, "ground_state": {"method": "r²SCAN", "program": "dft", "energy_above_hull_meV_per_atom": 115, "magnetic_order": "antiferromagnetic", "kind_of_order_is_decided_in_this_method": false}, "notes_on_the_results": {"notes": ["In the calculated order, spins are parallel out to 2.20 Å, and opposed in all of the V3–V3 pairs at 2.58 Å and in all of the V2–V3 pairs at 2.67 Å. An element's sites are numbered as they come in the structure. The real crystal's pattern can be another.", "It isn't an altermagnet, since a translation takes one spin's atoms to the other's, which makes the two spins' bands the same at every k-point. Of the orders that were searched, the best altermagnet lies within 4 meV per magnetic atom of it, which is too close to rank. That compares the best order of each sort on the structure and k-points of the search's rougher runs, and so leaves out what each gains by relaxing.", "The remaining notes are on the crystal's structure and ground state.", "The crystal lies 115 meV per atom above another structure of this formula, a measured one (COD 2300555) in space group Pm-3n.", "The magnetic order is undecided, since the lowest states are too close to rank with confidence. DFT often gives a metal weak moments that the real one lacks, so this one's may not be real."]}}